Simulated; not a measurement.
{"title": "Electromigration barriers: the Si adatom on Rh2Si(100)", "crystal": {"formula": "Rh2Si", "structure": "space group Pnma", "space group": "Pnma (62)", "r²SCAN conventional cell's edges in Å, and its angles": [5.46, 3.923, 7.362, 90.0, 90.0, 90.0]}, "face": "An ideal cut, bare and relaxed, with no search for a reconstruction or segregation. It has Rh outermost. Of this plane's 6 ideal cuts it's the lowest in r²SCAN, at the exact composition. Those cuts are all between whole layers. A face with only part of its top layer wasn't among them, and can be lower.", "method": "Plane-wave PAW DFT, in a periodic slab of 84 atoms, 8.8 Å thick, with its lowest layers held, about 15 Å of vacuum and a dipole correction, at the perfect crystal's lattice at 0 K, with no spin–orbit coupling or zero-point energy. The learned potential PET-MAD proposed the starting structures, and gives none of the values. Structures and vibrations are r²SCAN's, without spin, with 0.25 eV of Gaussian smearing and k-points about 0.21 Å⁻¹ apart. Energies are single points on an interpolated mesh that is twice as fine, extrapolated from 0.15 eV of smearing to none, each with a search for lower electronic and magnetic states at 0.29 Å⁻¹. PBEsol and RPBE take those structures, scaled to their own volumes of the crystal. The smooth cutoff's middle is 450 eV in r²SCAN and 360 eV in the others. The vibrations of form 2, the saddle of hop 2 and the saddle of hop 4 were run separately, in 20 minutes on an H100, and aren't among its listed runs.", "lab_check": "This method missed its lab check. The main method differed from 11 measured barriers of a metal's own adatom, on faces of Al, Cu, Ir, Rh and W, by 22% on average (9 too high), and gave no value for 1 more. Our limit for passing is 20%. Vacancies, formation energies and compounds' faces are unchecked.", "our_tests": "In r²SCAN, on pure metals, larger slabs moved 47 defects' easiest barriers on average by 5% of their mean size (0.29 eV at most, and 8 by over 10%), their formation energies by 10% (0.22 eV, and 22), and 39 activation energies by 4% (0.28 eV, and 7). Denser k-points moved barriers and activation energies by under 1% on average, and δD's prefactor by up to twofold. Compounds' faces weren't tested so. A search can miss a lower form or route. ", "about": "As this defect travels it carries 1 Si atom with it. A migration barrier is the highest saddle of the lowest route found on which the defect advances without end, over the lowest form that has the same atoms, which needn't lie on that route. How much it carries depends on its number too, so the activation energy adds its formation energy, with atoms taken from or given to the bulk. That is an effective energy at 300 °C, with the chemical potentials that the bulk's single defects set at the exact composition. δD is its number per area in equilibrium, with its vibrations' entropy, times its diffusion coefficient and an atom's volume, on a terrace with no steps or thermal expansion. Neither δD nor the activation energy is given where it forms for under 0.15 eV in this slab, since a face with so cheap a defect wouldn't stay as it was cut. Rates are from classical harmonic transition-state theory, with the forms in equilibrium with each other, and are poor for barriers under about 0.15 eV. All methods use r²SCAN's vibrations of all the free atoms, in which any mode under 0.7 THz counts as that, but for a saddle's unstable one. Diffusion is that of a walk on the listed hops. A hop with no prefactor of its own takes that of r²SCAN's limiting one, and a form with no vibrations of its own takes the entropy of r²SCAN's lowest. The walk's count of parallel paths can be threefold off. The temperatures stand for a working chip, an accelerated test and the hottest step in making its wiring, at zero pressure. The current's force isn't calculated here. Lengths are in Å, volumes in Å³, charges in e and moments in μB. Bader charges are rough, and are left out where the program found their basins unstable.", "search": {"about": "The potential tried the extra atom's hops, alone and in exchange with a neighbour. The defect could have at most two further misplaced atoms or empty sites, within about 5 Å, and no deeper than 1.6 Å. That width left out its displaced neighbours. A second search, from another seed, went on from the first. It sought no saddle over 7 eV. r²SCAN screened the likely hops by single points, and refined the lowest routes by climbing-image elastic bands.", "on the potential": {"forms": 8, "elastic bands": 84}, "in r²SCAN": {"single points": 22, "relaxations": 4, "elastic bands": 6}}, "supercell": [[7.8453, -7.3621, 0.0], [7.8453, 7.3621, 0.0], [0.0, 0.0, 24.0]], "top layers of the clean face, in r²SCAN": {"Si": {"mean Bader charge": 0.88}, "Rh": {"mean Bader charge": -0.58}}, "forms, with energies over each method's lowest": [{"form": 1, "energy, eV": {"r²SCAN": 0.0, "PBEsol": 0.01, "RPBE": 0.0}, "in r²SCAN": {"parts": [{"part": "Si adatom", "height over the top": 0.6, "straight beneath": "Rh, 5.1 down", "neighbours": {"Rh": "2 at 2.40, 1 at 2.45, 1 at 2.50", "Si": "2 at 2.48"}, "Bader charge": 0.57}], "structure": {"elements, in order": "Si16Rh20Si17Rh32", "positions": [[10.7873, -0.783, 6.5], [8.826, -4.464, 6.7887], [10.7873, -2.8981, 9.23], [0.9807, 0.783, 9.5187], [14.71, -0.783, 6.5], [4.9033, 2.8981, 6.7887], [6.8647, 4.464, 9.23], [4.9033, 0.783, 9.5187], [2.942, -0.783, 6.5], [8.826, 2.8981, 6.7887], [10.7873, 4.464, 9.23], [8.826, 0.783, 9.5187], [6.8647, -0.783, 6.5], [4.9033, -4.464, 6.7887], [6.8647, -2.8981, 9.23], [12.7487, 0.783, 9.5187], [0.9807, 0.5151, 7.1433], [8.826, -2.2387, 7.8649], [2.942, 2.2387, 8.1539], [10.7873, -0.5151, 8.8754], [8.826, -4.1961, 9.8734], [4.9033, 0.5151, 7.1433], [12.7487, -2.2387, 7.8649], [6.8647, 2.2387, 8.1539], [14.71, -0.5151, 8.8754], [4.9033, 3.166, 9.8734], [8.826, 0.5151, 7.1433], [8.826, 5.1234, 7.8649], [10.7873, 2.2387, 8.1539], [2.942, -0.5151, 8.8754], [8.826, 3.166, 9.8734], [12.7487, 0.5151, 7.1433], [4.9033, -2.2387, 7.8649], [6.8647, -5.1234, 8.1539], [6.8647, -0.5151, 8.8754], [4.9033, -4.1961, 9.8734], [10.7873, -0.775, 11.9884], [8.814, -4.4702, 12.2141], [10.7874, -2.8984, 14.4439], [8.7089, -6.5225, 14.8255], [14.7063, -0.7881, 11.9816], [4.9153, 2.892, 12.214], [6.8856, 4.4276, 14.5824], [5.0207, 0.8397, 14.8257], [2.942, -0.7977, 12.0227], [8.8212, 2.9144, 12.2436], [10.7874, 4.4385, 14.6035], [8.8466, 1.0296, 14.7778], [6.8685, -0.788, 11.9817], [4.9082, -4.4477, 12.2437], [6.844, -2.9346, 14.582], [12.7281, 1.0298, 14.7775], [2.9421, 1.6708, 15.9031], [8.8216, -1.4502, 10.5813], [2.9421, 1.4339, 10.8426], [10.7872, -3.1414, 11.6334], [0.982, 0.4918, 12.5259], [8.797, -2.2459, 13.3654], [2.942, 2.1864, 13.5074], [10.7873, -0.4502, 14.354], [8.981, -4.2241, 15.3344], [12.7529, -1.4503, 10.5813], [6.8615, 1.4532, 10.8794], [6.8778, 4.1991, 11.6427], [4.9021, 0.4919, 12.5261], [12.7778, -2.2459, 13.3655], [6.8275, 2.2148, 13.6952], [14.6495, -0.4852, 14.3715], [4.7486, 3.138, 15.3343], [8.8313, 5.9092, 10.5723], [10.7873, 1.4566, 10.8683], [10.7874, 4.2013, 11.6386], [8.8249, 0.5278, 12.5169], [8.8507, 5.1725, 13.3738], [10.7874, 2.2278, 13.6564], [2.9421, -0.395, 14.5034], [8.8277, 3.2763, 15.3503], [4.8981, -1.4528, 10.5724], [6.8679, -5.9089, 10.8794], [6.8516, -3.1632, 11.6429], [12.7499, 0.5277, 12.5167], [4.8786, -2.1896, 13.3738], [6.9023, -5.1477, 13.6952], [6.9252, -0.4851, 14.3714], [4.9019, -4.0858, 15.3503]]}}}, {"form": 2, "energy, eV": {"r²SCAN": 0.02, "PBEsol": 0.0, "RPBE": 0.03}, "in r²SCAN": {"parts": [{"part": "Si adatom", "height over the top": 0.24, "straight beneath": "Rh, 5.0 down", "neighbours": {"Rh": "1 at 2.40, 2 at 2.44, 1 at 2.46", "Si": "1 at 2.63, 2 at 2.65"}}], "its vibrations' entropy over form 1's, in k": 1.0, "its share of these defects at 300 °C": 0.66}}, {"form": 3, "energy, eV": {"r²SCAN": 0.83, "PBEsol": 1.04, "RPBE": 0.72}, "in r²SCAN": {"parts": [{"part": "Si on Rh's site", "site's depth under the top": 0.0}, {"part": "Rh adatom", "height over the top": 0.82, "straight beneath": "Rh, 5.2 down", "neighbours": {"Si": "1 at 2.23, 1 at 2.30, 1 at 2.66", "Rh": "1 at 2.63, 1 at 2.80, 1 at 2.98"}}], "the parts' distances from each other, from an antisite's lattice site": [2.46], "other atoms far off any site, with that distance": [["Si", 0.6]]}}, {"form": 4, "energy, eV": {"r²SCAN": 0.98, "PBEsol": 1.07, "RPBE": 0.9}, "in r²SCAN": {"parts": [{"part": "Rh vacancy", "site's depth under the top": 0.0}, {"part": "Si adatom", "height over the top": 0.27, "straight beneath": "Rh, 5.0 down", "neighbours": {"Rh": "2 at 2.43, 2 at 2.45", "Si": "1 at 2.59, 1 at 2.61, 1 at 2.63"}}, {"part": "Rh adatom", "height over the top": 0.8, "straight beneath": "Rh, 5.2 down", "neighbours": {"Si": "1 at 2.28, 1 at 2.40", "Rh": "1 at 2.60, 2 at 2.75"}}], "the parts' distances from each other": [4.81, 2.62, 3.68]}}], "hops, with energies likewise": [{"hop": 1, "from form": 2, "to form": 2, "moves": ["Si goes 3.92 Å"], "saddle, eV": {"r²SCAN": 1.11, "PBEsol": 1.17, "RPBE": 1.03}, "r²SCAN Vineyard prefactor from form 1, THz": 41.0}, {"hop": 2, "from form": 2, "to form": 1, "moves": ["Si goes 4.67 Å"], "saddle, eV": {"r²SCAN": 1.13, "PBEsol": 1.21, "RPBE": 1.03}, "r²SCAN Vineyard prefactor from form 1, THz": 31.0, "note": "To within 0.15 Å, its saddle is also that of this hop in another orientation, and they share its rate in the diffusion."}, {"hop": 3, "from form": 2, "to form": 4, "moves": ["Rh goes 2.63 Å, from Rh's site to off the sites"], "saddle, eV": {"r²SCAN": 1.25, "PBEsol": 1.36, "RPBE": 1.14}, "r²SCAN Vineyard prefactor from form 1, THz": 37.0}, {"hop": 4, "from form": 1, "to form": 3, "moves": ["Si goes 2.57 Å, from off the sites to Rh's site", "Rh goes 2.47 Å, from Rh's site to off the sites"], "saddle, eV": {"r²SCAN": 1.22, "PBEsol": 1.34, "RPBE": 1.09}, "r²SCAN Vineyard prefactor from form 1, THz": 46.0}, {"hop": 5, "from form": 3, "to form": 4, "moves": ["Si goes 2.14 Å, from Rh's site to Si's site", "Si goes 2.05 Å, from Si's site to off the sites"], "saddle, eV": {"r²SCAN": 1.27, "PBEsol": 1.43, "RPBE": 1.11}, "r²SCAN Vineyard prefactor from form 1, THz": 35.0}], "directions": {"along [010]": {"the hops in one period of r²SCAN's route, each in some orientation and sense": [1], "limiting hop": {"r²SCAN": 1, "PBEsol": 1, "RPBE": 1}, "migration barrier, eV": {"r²SCAN": 1.11, "PBEsol": 1.17, "RPBE": 1.03, "spread": "0.14 eV, or 13% of their mean size"}, "activation energy, with its formation, eV": {"r²SCAN": 2.55, "PBEsol": 2.46, "RPBE": 2.42, "spread": "0.13 eV, or 5% of their mean size"}, "rates": {"r²SCAN unstable mode, i THz": 2.5, "r²SCAN Vineyard prefactor from form 1, in the fixed cell, THz": 41.0, "prefactor in a method with another limiting hop or lowest form, from r²SCAN's vibrations of those, as used, THz": {"PBEsol": 16.0}, "log10 of the passages over one such saddle each way, per second, over the number of defects in the lowest form": {"100 °C": {"r²SCAN": -1.4, "PBEsol": -2.6, "RPBE": -0.3, "spread": 2.3}, "300 °C": {"r²SCAN": 3.8, "PBEsol": 2.9, "RPBE": 4.6, "spread": 1.7}, "400 °C": {"r²SCAN": 5.3, "PBEsol": 4.4, "RPBE": 5.9, "spread": 1.5}}}, "log10 of the defect's own diffusion coefficient at 300 °C, in cm²/s": {"r²SCAN": -11.4, "PBEsol": -12.0, "RPBE": -10.6}, "log10 of δD, in cm³/s": {"100 °C": {"r²SCAN": -43.3, "PBEsol": -42.3, "RPBE": -41.5, "spread": 1.8}, "300 °C": {"r²SCAN": -31.3, "PBEsol": -30.6, "RPBE": -30.1, "spread": 1.2}, "400 °C": {"r²SCAN": -27.9, "PBEsol": -27.4, "RPBE": -27.0, "spread": 0.9}}, "limiting saddle, in r²SCAN": {"moving atoms": [{"element": "Si", "off the straight line": 1.09, "neighbours": {"Si": "1 at 2.33", "Rh": "2 at 2.45, 1 at 2.78"}, "Bader charge": 0.36}], "structure": {"elements, in order": "Si16Rh20Si17Rh32", "positions": [[10.7873, -0.783, 6.5], [8.826, -4.464, 6.7887], [10.7873, -2.8981, 9.23], [0.9807, 0.783, 9.5187], [14.71, -0.783, 6.5], [4.9033, 2.8981, 6.7887], [6.8647, 4.464, 9.23], [4.9033, 0.783, 9.5187], [2.942, -0.783, 6.5], [8.826, 2.8981, 6.7887], [10.7873, 4.464, 9.23], [8.826, 0.783, 9.5187], [6.8647, -0.783, 6.5], [4.9033, -4.464, 6.7887], [6.8647, -2.8981, 9.23], [12.7487, 0.783, 9.5187], [0.9807, 0.5151, 7.1433], [8.826, -2.2387, 7.8649], [2.942, 2.2387, 8.1539], [10.7873, -0.5151, 8.8754], [8.826, -4.1961, 9.8734], [4.9033, 0.5151, 7.1433], [12.7487, -2.2387, 7.8649], [6.8647, 2.2387, 8.1539], [14.71, -0.5151, 8.8754], [4.9033, 3.166, 9.8734], [8.826, 0.5151, 7.1433], [8.826, 5.1234, 7.8649], [10.7873, 2.2387, 8.1539], [2.942, -0.5151, 8.8754], [8.826, 3.166, 9.8734], [12.7487, 0.5151, 7.1433], [4.9033, -2.2387, 7.8649], [6.8647, -5.1234, 8.1539], [6.8647, -0.5151, 8.8754], [4.9033, -4.1961, 9.8734], [10.7862, -0.7803, 12.071], [8.794, -4.4739, 12.2072], [10.801, -2.9809, 14.0945], [8.8453, -6.3054, 14.801], [14.7097, -0.7986, 12.002], [4.9323, 2.8889, 12.2085], [6.8355, 4.4569, 14.6744], [4.8752, 1.1029, 14.7989], [2.9428, -0.8212, 12.0352], [8.824, 2.9009, 12.2457], [10.7883, 4.4208, 14.5563], [8.8266, 0.9974, 14.8379], [6.8608, -0.7946, 12.0057], [4.9056, -4.4605, 12.2471], [6.8906, -2.9001, 14.6742], [12.7456, 1.0058, 14.8229], [2.6866, 5.1001, 16.2908], [8.8312, -1.4333, 10.5808], [2.9415, 1.4263, 10.8667], [10.7862, -3.1668, 11.6531], [0.9768, 0.4907, 12.5291], [8.7417, -2.1621, 13.3014], [2.9239, 2.1237, 13.5972], [10.7852, -0.513, 14.5902], [8.9799, -3.9321, 15.3756], [12.7434, -1.437, 10.5745], [6.8653, 1.4364, 10.888], [6.8862, 4.1883, 11.6123], [4.9009, 0.5009, 12.5378], [12.8411, -2.1697, 13.294], [6.7949, 2.2563, 13.7276], [14.7246, -0.4394, 14.3837], [4.7139, 3.4271, 15.3747], [8.8358, 5.9079, 10.5748], [10.7843, 1.4416, 10.891], [10.7871, 4.178, 11.6554], [8.8288, 0.532, 12.5669], [8.8082, 5.1419, 13.361], [10.789, 2.1716, 13.7105], [2.943, -0.4657, 14.4032], [8.8225, 3.2716, 15.3435], [4.8948, -1.4508, 10.5787], [6.8657, -5.9239, 10.8831], [6.847, -3.1716, 11.6197], [12.7431, 0.529, 12.553], [4.92, -2.2186, 13.359], [6.9348, -5.1199, 13.7211], [6.835, -0.4332, 14.3799], [4.9114, -4.0876, 15.3428]]}}}, "across [010]": {"the hops in one period of r²SCAN's route, each in some orientation and sense": [5, 3, 2, 4], "limiting hop": {"r²SCAN": 5, "PBEsol": 5, "RPBE": 3}, "migration barrier, eV": {"r²SCAN": 1.27, "PBEsol": 1.43, "RPBE": 1.14, "spread": "0.29 eV, or 23% of their mean size"}, "activation energy, with its formation, eV": {"r²SCAN": 2.71, "PBEsol": 2.72, "RPBE": 2.53, "spread": "0.20 eV, or 7% of their mean size"}, "rates": {"r²SCAN unstable mode, i THz": 1.4, "r²SCAN Vineyard prefactor from form 1, in the fixed cell, THz": 35.0, "prefactor in a method with another limiting hop or lowest form, from r²SCAN's vibrations of those, as used, THz": {"PBEsol": 14.0, "RPBE": 37.0}, "log10 of the passages over one such saddle each way, per second, over the number of defects in the lowest form": {"100 °C": {"r²SCAN": -3.6, "PBEsol": -6.2, "RPBE": -1.9, "spread": 4.3}, "300 °C": {"r²SCAN": 2.4, "PBEsol": 0.5, "RPBE": 3.5, "spread": 3.0}, "400 °C": {"r²SCAN": 4.0, "PBEsol": 2.4, "RPBE": 5.0, "spread": 2.6}}}, "log10 of the defect's own diffusion coefficient at 300 °C, in cm²/s": {"r²SCAN": -12.4, "PBEsol": -13.7, "RPBE": -11.2}, "log10 of δD, in cm³/s": {"100 °C": {"r²SCAN": -44.9, "PBEsol": -45.0, "RPBE": -42.5, "spread": 2.5}, "300 °C": {"r²SCAN": -32.3, "PBEsol": -32.3, "RPBE": -30.7, "spread": 1.6}, "400 °C": {"r²SCAN": -28.8, "PBEsol": -28.8, "RPBE": -27.4, "spread": 1.4}}, "limiting saddle, in r²SCAN": {"moving atoms": [{"element": "Si", "off the straight line": 0.32, "neighbours": {"Rh": "1 at 2.20, 1 at 2.24, 1 at 2.38, 1 at 2.40", "Si": "1 at 2.54, 1 at 2.79"}, "Bader charge": 1.34}, {"element": "Si", "off the straight line": 0.18, "neighbours": {"Rh": "1 at 2.31, 2 at 2.33, 1 at 2.53, 1 at 2.89", "Si": "1 at 2.54"}, "Bader charge": 0.9}], "structure": {"elements, in order": "Si16Rh20Si17Rh32", "positions": [[10.7873, -0.783, 6.5], [8.826, -4.464, 6.7887], [10.7873, -2.8981, 9.23], [0.9807, 0.783, 9.5187], [14.71, -0.783, 6.5], [4.9033, 2.8981, 6.7887], [6.8647, 4.464, 9.23], [4.9033, 0.783, 9.5187], [2.942, -0.783, 6.5], [8.826, 2.8981, 6.7887], [10.7873, 4.464, 9.23], [8.826, 0.783, 9.5187], [6.8647, -0.783, 6.5], [4.9033, -4.464, 6.7887], [6.8647, -2.8981, 9.23], [12.7487, 0.783, 9.5187], [0.9807, 0.5151, 7.1433], [8.826, -2.2387, 7.8649], [2.942, 2.2387, 8.1539], [10.7873, -0.5151, 8.8754], [8.826, -4.1961, 9.8734], [4.9033, 0.5151, 7.1433], [12.7487, -2.2387, 7.8649], [6.8647, 2.2387, 8.1539], [14.71, -0.5151, 8.8754], [4.9033, 3.166, 9.8734], [8.826, 0.5151, 7.1433], [8.826, 5.1234, 7.8649], [10.7873, 2.2387, 8.1539], [2.942, -0.5151, 8.8754], [8.826, 3.166, 9.8734], [12.7487, 0.5151, 7.1433], [4.9033, -2.2387, 7.8649], [6.8647, -5.1234, 8.1539], [6.8647, -0.5151, 8.8754], [4.9033, -4.1961, 9.8734], [10.8186, -0.8341, 12.0481], [8.8169, -4.5097, 12.1923], [10.8838, -2.8591, 14.5556], [8.6897, -8.0111, 15.3834], [14.7119, -0.7758, 11.9372], [4.9607, 2.8678, 12.1662], [6.8881, 4.3272, 14.6074], [4.9481, 1.0606, 14.8293], [2.9008, -0.7846, 12.0726], [8.8592, 2.8277, 12.2151], [10.8016, 4.3997, 14.6631], [8.8649, 0.9358, 14.8148], [6.8564, -0.799, 12.0241], [4.8656, -4.4589, 12.2038], [6.7702, -2.8537, 14.5209], [12.8417, 1.0391, 14.889], [8.9115, -5.5525, 14.7744], [8.825, -1.4654, 10.5737], [2.8992, 1.4176, 10.9242], [10.7621, -3.1954, 11.6207], [0.9479, 0.522, 12.7481], [8.8378, -2.3234, 13.4613], [3.0033, 2.2794, 13.7556], [10.8565, -0.4564, 14.4174], [12.75, -1.4483, 10.5819], [6.8731, 1.4229, 10.8939], [6.9274, 4.1915, 11.6382], [4.8839, 0.5145, 12.5608], [12.7417, -2.3064, 13.2534], [6.8958, 2.1751, 13.6566], [14.484, -0.6933, 14.3253], [4.9536, 3.3231, 15.3982], [8.8358, 5.97, 10.6199], [10.7819, 1.4322, 10.8873], [10.7631, 4.2055, 11.6251], [8.848, 0.4457, 12.5487], [8.8637, 5.1274, 13.4174], [10.8008, 2.2149, 13.6773], [2.9859, -0.457, 14.4902], [8.8449, 3.1971, 15.3881], [4.8967, -1.4336, 10.5906], [6.8982, -5.9143, 10.9118], [6.8547, -3.1552, 11.6504], [12.7517, 0.5336, 12.5522], [4.8361, -2.2008, 13.3433], [6.8419, -5.0513, 13.7066], [6.8612, -0.4648, 14.3974], [4.9249, -4.0563, 15.4005], [7.3501, -6.2597, 16.1543]]}}}}, "for reference, copper's adatom on (111), calculated alike": {"migration barrier, eV": {"r²SCAN": 0.05, "PBEsol": 0.05, "RPBE": 0.05}, "activation energy, with its formation, eV": {"r²SCAN": 0.94, "PBEsol": 0.99, "RPBE": 0.75}}, "run_times": ["r²SCAN relaxation of the crystal, and its stresses in each functional, in the DFT code (12 atoms): 176 s on 16 vCPUs (AMD EPYC).", "r²SCAN relaxation of the clean face in the DFT code (21 atoms): 52 s on 16 vCPUs (Intel Xeon).", "r²SCAN relaxation, 5 runs (84 to 85 atoms): 10 to 15 s each on one H100.", "r²SCAN single point, with a search for lower electronic states, in the DFT code, 10 runs (84 to 85 atoms): 22 to 36 s each on one H100.", "PBEsol single point, with a search for lower electronic states, in the DFT code, 10 runs (84 to 85 atoms): 14 to 21 s each on one H100.", "RPBE single point, with a search for lower electronic states, in the DFT code, 10 runs (84 to 85 atoms): 14 to 25 s each on one H100.", "r²SCAN vibrations in the DFT code (84 atoms): 76 s on one H100.", "search for forms and paths on a learned potential, 2 runs (85 atoms): 989 to 1,311 s each on 16 vCPUs (AMD EPYC).", "r²SCAN single points on proposed structures in the DFT code, 5 runs (85 atoms): 13 to 17 s each on one H100.", "r²SCAN climbing-image elastic band in the DFT code, 6 runs (85 atoms): 31 to 51 s each on one H100.", "r²SCAN vibrations, for some of the atoms, in the DFT code, 14 runs (85 atoms): 133 to 153 s each on one H100."]}